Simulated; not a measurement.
{"formula": "LaNi2", "space_group": "Fd-3m", "property": "dilute substitutional solute", "of": {"solute": "Cu"}, "method": {"name": "r²SCAN supercell, relaxed in a fixed cell and corrected for its strain", "program": "dft", "known_error": "In pure non-magnetic metals, plain r²SCAN missed 22 measured heats of solution by 0.13 eV on average and up to 0.5, 32 changes of volume by 0.6 Å³ and up to 3.8, with transition metals' the worst, and 18 bindings with a vacancy by 0.07 eV and up to 0.2, and all three heats at saturation were 0.3 to 0.7 eV too high; no compound was checked."}, "notes": ["One atom of Cu took the place of one of La or Ni in a supercell of 48 atoms that repeats every 10.3 Å, and the atoms were relaxed in the fixed cell. Each of two unlike sites was calculated."], "structure": {"origin_choice": 2, "cell": {"a": 7.311}, "sites": [["La", "8a", 0.125, 0.125, 0.125], ["Ni", "16d", 0.5, 0.5, 0.5]], "relaxed_in": "r²SCAN", "starting_structure": "a calculated one from the Materials Project"}, "values": {"replaces": "La", "heat_of_solution_from_its_element_eV": -0.05, "chemical_potential_of_the_replaced_atom_for_that_heat_from_its_element_eV": -0.23, "heat_of_solution_at_saturation_eV": 0.13, "change_of_volume_Å3_per_solute_atom": -9.0, "strongest_binding_with_a_neighbouring_vacancy_that_is_not_rare_at_that_chemical_potential_eV": -0.19, "that_vacancy_is_of": "La"}, "ground_state": {"method": "r²SCAN", "program": "dft", "energy_above_hull_meV_per_atom": 25, "magnetic_order": "none"}, "notes_on_the_results": {"notes": ["Its heat of solution on La is −0.05 eV, counted from fcc Cu (space group Fm-3m), so dissolving it gives off heat. By these energies the host lies above a mixture of other phases, and so can't grow in equilibrium. The conditions that those would set stand in for its growth, with a chemical potential, counted from the element at 0 K, of −0.23 eV for La. The heat would be 0.06 eV on Ni. At saturation the heat on La is 0.13 eV, with chemical potentials, counted from the elements at 0 K, of −0.18 eV for Cu and −0.23 eV for La, in equilibrium with solid LaNi from the Materials Project, solid La₇Ni₁₆ from the Materials Project and solid LaCu₂ from the Materials Project. The higher the heat at saturation, the less dissolves. The host lies 25 meV per atom above its competing phases of other formulas, and is taken as level with them for the chemical potentials, which is a convention: setting them by the host and some of those phases could move a heat by many times that much.", "With the Cu on La, relaxing moves the nearest atoms: 12 Ni by 0.01 Å outwards on average; 4 La by 0.21 to 0.73 Å inwards. The Cu ends 0.56 Å off the site, and as nearest neighbours has 6 Ni at 2.56 to 2.95 Å and 4 La at 2.81 to 2.99 Å. By the cell's stress and the host's bulk modulus, each atom of Cu would shrink the crystal by 9.0 Å³, or 55% of a mean atom's volume. For the fixed cell's strain, 0.02 eV has been taken off its energy there. The Cu has next to no moment.", "On Ni the Cu would change the volume by +3.0 Å³, and has 6 Ni at 2.59 Å and 6 La at 3.07 Å.", "Its binding energy with a vacancy of La at 3.17 Å is −0.19 eV, so they repel. There the Cu, which is on La, moves 1.58 Å towards the empty site, which is 50% of the way. With other neighbours it is 0.65 eV for Ni at 3.03 Å. Each is counted from the solute and the vacancy in cells of their own, with every cell corrected for its strain. A lone vacancy takes −0.90 eV on La and 1.25 eV on Ni, in the growth for which the heat of solution is given. A kind that takes over 0.3 eV more than the cheapest is rare, and its binding doesn't count. In the cell that gives the binding of −0.19 eV, one La lies 6.1 Å away, about as far as the supercell reaches, yet its bond to one La, which is 5.2 Å from the defect, goes from 3.17 to 3.29 Å. So the distortion may be that of the defect and its copies together, and a lone one's may differ.", "With a vacancy of Ni at 3.03 Å, a check fails. Of the 4 atoms over 4.7 Å away, it moves 1 by more than the 0.5 Å that is allowed. The largest such move is La's 0.58 Å, so the supercell may be too small for it, or the crystal unstable. That bears only on the figures for a pair that doesn't count.", "No site between the atoms was calculated. Each cell was relaxed again after the Cu, or a lone vacancy's neighbour, had been pushed 0.3 Å off its place, so that no symmetry could hold it. That lowered the cell's energy by 0.03 eV for the lone Cu on La and 0.13 eV for the pair with a vacancy of Ni at 3.03 Å, and the results above are for those forms. A lower form may still have been missed. Zero-point motion and the entropy of vibrations are left out."]}, "run_times": {"this_property": ["Choice of a supercell: 3 s on 16 vCPUs (AMD EPYC).", "r²SCAN single point, 3 runs (6 atoms, 12×12×12 k-mesh): 11 to 16 s each on 4 vCPUs (Intel Xeon), summing to 38 s.", "r²SCAN single point, 19 runs: from 21 s (48 atoms, 3×3×3 k-mesh, spin-polarised) to 11 min (48 atoms, 6×6×6 k-mesh) on 16 vCPUs, summing to 41 min.", "r²SCAN relaxation in a fixed cell, 20 runs (3×3×3 k-mesh): from 17 s (47 atoms, 5 steps) to 3.2 min (48 atoms, 6 steps) on 16 vCPUs, summing to 27 min.", "Together these used 18 vCPU-hours.", "Its runs, timed or not, include those on the perfect crystal, but not any shared ones behind its elements' energies and its competing phases."]}}